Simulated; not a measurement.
{"formula": "Zr2Ru5InB2", "space_group": "P4/mbm", "property": "orbital make-up of the electronic states", "method": {"name": "r²SCAN, with Löwdin's projections of the states", "program": "our DFT code", "known_error": "In our tests on 61 crystals, our DFT code and VASP agreed within 0.05 eV on a centre and 1 point on a share nine times in ten, but another choice of orbitals often changes a share by 10 to 60% of itself, and typically moves a centre by 0.1 eV, or by 0.3 for an early metal's d and 0.7 for a metal's p."}, "notes": ["Our DFT code projects the states on free atoms' orbitals, made orthogonal by Löwdin's method, and our own script averages over energy, so counts and shares are approximate.", "A shell's centre is the mean energy of the middle 80% of its filled states, over all its element's atoms, and its marks are the means around their 10% and 90% points. Its count includes its share of the bonds, so a formally empty shell has one too.", "Energies are from the Fermi level, and states are counted down to −12 eV, or −17 for Zr 4d, In 5s, In 5p and B 2p. A shell may have gaps between its marks, so its centre is a mean and needn't be a level. Weight in a distant band can pull a mark far out, and the centre too.", "Densities of states are of both spins, and are converged to about 5%, except beside narrow peaks and in dips. Those at the Fermi level are averaged over about 0.1 eV, so beside a steep edge they take in its tail.", "The rest of the states lies in shells that aren't named, such as most elements' outer s, or in no orbital, as between the atoms. Most metals' empty p shells aren't projected on, so their neighbours' counts and shares take in part of that weight.", "These states are calculated without spin–orbit coupling, which would split In 5p."], "structure": {"cell": {"a": 9.485, "c": 3.106}, "sites": [["Zr", "4g", 0.1753, 0.6753, 0], ["Ru", "2c", 0, 0.5, 0.5], ["Ru", "8j", 0.0718, 0.223, 0.5], ["In", "2a", 0, 0, 0], ["B", "4g", 0.3776, 0.8776, 0]], "relaxed_in": "r²SCAN", "starting_structure": "a calculated one from the Alexandria database"}, "values": {"filled_shells": {"Zr 4d": {"electrons_per_atom": 2.8, "centre_eV": -2.49, "lower_mark_eV": -5.3, "upper_mark_eV": -0.6}, "Ru 4d": {"electrons_per_atom": 7.3, "centre_eV": -2.4, "lower_mark_eV": -5.0, "upper_mark_eV": -0.5}, "In 5s": {"electrons_per_atom": 1.0, "centre_eV": -6.46, "lower_mark_eV": -8.1, "upper_mark_eV": -3.7}, "In 5p": {"electrons_per_atom": 2.2, "centre_eV": -3.08, "lower_mark_eV": -6.3, "upper_mark_eV": -0.9}, "B 2p": {"electrons_per_atom": 2.4, "centre_eV": -3.92, "lower_mark_eV": -5.6, "upper_mark_eV": -1.2}}, "states_at_the_fermi_level_per_eV_per_atom": 0.63, "mean_states_per_eV_per_atom_in_ranges_from_the_fermi_level": {"−1.5 to 0 eV": 1.04, "−0.3 to 0 eV": 0.8, "0 to 0.3 eV": 0.43, "0 to 1.5 eV": 0.32}, "shares_at_the_fermi_level_percent": {"Ru 4d": 70, "Zr 4d": 15, "B 2p": 3, "In 5p": 3, "the rest": 8}, "states_at_the_fermi_level_per_eV_per_atom_of_its_element": {"Zr 4d": 0.48, "Ru 4d": 0.89, "In 5s": 0.006, "In 5p": 0.19, "B 2p": 0.098}}, "ground_state": {"method": "r²SCAN", "program": "our DFT code", "energy_above_hull_meV_per_atom": 0, "magnetic_order": "none"}, "notes_on_the_results": {"notes": ["Within 1.5 eV of the Fermi level the density of states, per eV and atom and averaged over about 0.1 eV, is highest (1.25) at −1.25 eV. Within 1.5 eV of the Fermi level it is lowest (0.15) at +1.00 eV."]}, "run_times": {"this_property": ["Our DFT code, r²SCAN single point with density of states (20 atoms, 176 k-points, 1,029-point k-mesh for the density of states): 45 s on 16 vCPUs (Intel Xeon)."]}}